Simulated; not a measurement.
{"formula": "RbLiSrCl4", "space_group": "P2_1/m", "property": "effective masses", "method": {"name": "r²SCAN+rVV10 without spin–orbit coupling or phonons, as the bare bands' conductivity masses, averaged over each edge's carriers at 300 K", "program": "The DFT code and BoltzTraP2 26.3.1", "known_error": "In our tests against HSE06 with spin–orbit coupling, r²SCAN's mean masses were 8% off for the electrons of 12 semiconductors and 13% off for the holes of nine, which were mostly too light."}, "notes": ["A carrier's mass is the harmonic mean over directions.", "The distance to the next band is the least at one k-point, among the states within 0.1 eV of the edge.", "The remaining notes are on the crystal's structure and ground state.", "The gap of a halide in r²SCAN+rVV10 is typically 25 to 35% too narrow, by our tests."], "values": {"electron_mass_mₑ": 0.46, "electron_masses_by_direction_mₑ": {"along b": 0.42, "at 2° from c": 0.43, "at 2° from the normal to the bc plane": 0.54}, "electron_density_of_states_mass_mₑ": 0.45, "effective_density_of_conduction_states_at_300_K_per_cm3": 7.5e+18, "conduction_bottom_at": "Γ", "distance_to_the_next_conduction_band_eV": 0.87, "hole_mass_mₑ": 1.6, "hole_masses_by_direction_mₑ": {"along b": 0.55, "at 6° from a": 14, "at 6° from the normal to the ab plane": 38}, "hole_density_of_states_mass_mₑ": 4.0, "effective_density_of_valence_states_at_300_K_per_cm3": 2e+20, "valence_top_at": "Γ", "distance_to_the_next_valence_band_eV": 0.01}, "structure": {"cell": {"a": 6.722, "b": 6.769, "c": 8.836, "beta": 109.27}, "sites": [["Rb", "2e", 0.2391, 0.25, 0.4376], ["Li", "2e", 0.7203, 0.25, 0.8106], ["Sr", "2e", 0.271, 0.25, 0.9459], ["Cl", "2e", 0.9184, 0.25, 0.646], ["Cl", "2e", 0.9277, 0.25, 0.0756], ["Cl", "4f", 0.4855, -0.0046, 0.7784]], "relaxed_in": "r²SCAN+rVV10", "starting_structure": "a calculated one from the Alexandria database"}, "ground_state": {"method": "r²SCAN+rVV10", "program": "dft", "energy_above_hull_meV_per_atom": 38, "magnetic_order": "none"}, "run_times": {"this_property": ["r²SCAN+rVV10 single point with band energies, 5 runs (14 atoms, 24 k-points): from 8 s (bands at 48 k-points) to 22 s (bands at 320 k-points) on 16 vCPUs (Intel Xeon), summing to 76 s.", "BoltzTraP2, band interpolation and Boltzmann transport (14 atoms, 5 bands, 441 irreducible k-points): 5 s on 4 vCPUs (AMD EPYC).", "Together these used 21 vCPU-minutes."]}}